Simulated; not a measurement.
{"formula": "ZrO(SO4)", "space_group": "C2/c", "property": "band gap", "method": {"name": "HSE06, without phonons or spin–orbit coupling, but for the values that name the coupling", "program": "dft", "known_error": "In our tests on crystals other than halides to which it gave 4 to 6 eV, HSE06 missed 14 measured band gaps by 0.4 eV on average, nearly always too narrow, and 28 edges of absorption by as much, either way."}, "notes": ["Coordinates of k are in the reciprocal axes of the conventional cell."], "caution": "The crystal's structure or ground state is in some doubt; see the notes after the results.", "structure": {"cell": {"a": 5.377, "b": 14.482, "c": 9.941, "beta": 91.56}, "sites": [["Zr", "4c", 0.25, 0.25, 0], ["Zr", "4e", 0, 0.0835, 0.25], ["S", "8f", 0.2475, 0.392, 0.4292], ["O", "8f", 0.0009, 0.3497, 0.0845], ["O", "8f", 0.0637, 0.1815, 0.5899], ["O", "8f", 0.2114, 0.1686, 0.1597], ["O", "8f", 0.2209, 0.0672, 0.4347], ["O", "8f", 0.2268, 0.0372, 0.6733]], "relaxed_in": "r²SCAN", "starting_structure": "a calculated one from the Open Quantum Materials Database"}, "values": {"band_gap_eV": 5.85, "gap_type": "indirect, but nearly direct", "valence_top_at": "zone-boundary point k = (0, 1, 0)", "conduction_bottom_at": "Γ", "least_direct_gap_eV": 5.87, "least_direct_gap_at": "zone-boundary point k = (0, 1, 0)", "band_gap_with_spin_orbit_eV": 5.85}, "ground_state": {"method": "r²SCAN", "program": "dft", "energy_above_hull_meV_per_atom": 15, "band_gap_eV": 4.69, "magnetic_order": "none"}, "notes_on_the_results": {"notes": ["Spin–orbit coupling doesn't change the gap in r²SCAN on this structure, and so is taken not to change HSE06's.", "The remaining notes are on the crystal's structure and ground state.", "Another structure of this formula, one built by analogy with a form of TiSO₅, in space group Pnma, lies 10 meV per atom below the crystal."]}, "run_times": {"this_property": ["HSE06 single point with band energies (28 atoms, 20 k-points, bands at 3 k-points): 25 s on 16 vCPUs (AMD EPYC).", "r²SCAN+SOC single point with band energies (28 atoms, 30 k-points, with a search for the band edges over many further k-points): 22 s on 16 vCPUs (AMD EPYC).", "Together these used 13 vCPU-minutes.", "Of these, the runs added for a study of the band edges with spin–orbit coupling (methods run: r²SCAN+SOC) used 5.9 vCPU-minutes.", "A calculation may also rest on runs that weren't added for it."]}}